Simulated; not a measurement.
{"formula": "Cu2RhTeO6", "space_group": "P-1", "property": "orbital make-up of the electronic states", "method": {"name": "r²SCAN+U (U = 3 eV on Cu), with Löwdin's projections of the states", "program": "our DFT code", "known_error": "In our tests on eleven compounds of Cr to Ni, VASP's U, which acts on other orbitals than our DFT code's, gave the d states 1 to 9 points more of the valence edge, in one made the lowest empty state another band's, and moved the d states' centre up by up to 0.4 eV and the anion's p down by up to 0.6 in the five where those were compared, while another choice of orbitals often changes a share by 10 to 60% of itself."}, "notes": ["Our DFT code projects the states on free atoms' orbitals, made orthogonal by Löwdin's method, and our own script averages over energy, so counts and shares are approximate.", "A shell's centre is the mean energy of the middle 80% of its filled states, over all its element's atoms, and its marks are the means around their 10% and 90% points. Its count includes its share of the bonds, so a formally empty shell has one too.", "What a shell has below the lowest energy that is counted, as in the 2s bands of N, O and F, is left out, so its count can be short.", "Energies are from the valence-band top, and states are counted down to −12 eV, or −17 for Te 5s. A shell may have gaps between its marks, so its centre is a mean and needn't be a level. Weight in a distant band can pull a mark far out, and the centre too.", "The U lowers the filled states of the shell that it acts on and raises the empty ones, so these figures depend on its size.", "The shares of the highest filled and the lowest empty state are means over any states that are degenerate with them. Those within 0.3 eV can differ, since a flatter band nearby can outweigh that state.", "The rest of the states lies in shells that aren't named, such as most elements' outer s, or in no orbital, as between the atoms. Most metals' empty p shells aren't projected on, so their neighbours' counts and shares take in part of that weight.", "These states are calculated without spin–orbit coupling, which would split Te 5p.", "The remaining notes are on the crystal's structure and ground state.", "In our tests on ten oxides and oxychlorides of divalent Cu, the gap in r²SCAN with a U missed measured ones by 0.4 eV on average, and was from 1.0 too narrow to 0.4 too wide.", "r²SCAN+U can choose the wrong magnetic order, or give one to a crystal that really has none.", "Where Cu is beyond divalent, the gap and the moments can be false: r²SCAN with a U gave both to LaCuO₃, whose films are paramagnetic metals (Wang et al., arXiv:2504.07369, 2025)."], "caution": "The crystal's structure or ground state is in some doubt; see the notes after the results.", "values": {"filled_shells": {"Cu 3d": {"electrons_per_atom": 9.5, "centre_eV": -2.84, "lower_mark_eV": -5.1, "upper_mark_eV": -1.2}, "Rh 4d": {"electrons_per_atom": 7.3, "centre_eV": -2.46, "lower_mark_eV": -6.7, "upper_mark_eV": -0.4}, "Te 5s": {"electrons_per_atom": 0.8, "centre_eV": -10.35, "lower_mark_eV": -11.1, "upper_mark_eV": -3.0}, "Te 5p": {"electrons_per_atom": 1.3, "centre_eV": -6.62, "lower_mark_eV": -8.0, "upper_mark_eV": -2.5}, "O 2p": {"electrons_per_atom": 5.0, "centre_eV": -4.3, "lower_mark_eV": -7.3, "upper_mark_eV": -1.3}}, "shares_within_0.3_eV_of_the_valence_band_top_percent": {"Rh 4d": 39, "O 2p": 32, "Cu 3d": 24, "Te 5p": 1, "the rest": 4}, "shares_within_0.3_eV_of_the_conduction_band_bottom_percent": {"Cu 3d": 64, "O 2p": 25, "Rh 4d": 5, "Te 5p": 1, "Te 5s": 1, "the rest": 5}, "shares_of_the_highest_filled_state_percent": {"Rh 4d": 41, "O 2p": 29, "Cu 3d": 24, "the rest": 6}, "shares_of_the_lowest_empty_state_percent": {"Cu 3d": 62, "O 2p": 24, "Rh 4d": 5, "Te 5s": 2, "Te 5p": 1, "the rest": 7}, "other_spins_edge_below_the_valence_band_top_eV": 0.19, "other_spins_edge_above_the_conduction_band_bottom_eV": 0.68, "top_and_bottom_have_opposite_spins": false}, "structure": {"cell": {"a": 5.375, "b": 7.007, "c": 7.411, "alpha": 75.64, "beta": 71.69, "gamma": 70.67}, "sites": [["Cu", "2i", 0.1225, 0.1923, 0.3561], ["Cu", "2i", 0.307, 0.6969, 0.7533], ["Rh", "2i", 0.2461, 0.0951, 0.9133], ["Te", "2i", 0.2678, 0.7072, 0.2541], ["O", "2i", 0.1225, 0.1678, 0.6697], ["O", "2i", 0.1661, 0.8125, 0.9862], ["O", "2i", 0.2499, 0.6971, 0.5158], ["O", "2i", 0.2995, 0.4316, 0.2605], ["O", "2i", 0.3436, 0.0028, 0.1773], ["O", "2i", 0.3441, 0.3565, 0.8534]], "relaxed_in": "r²SCAN+U (U = 3 eV on Cu)", "starting_structure": "a calculated one from the Alexandria database"}, "ground_state": {"method": "r²SCAN+U", "program": "our DFT code", "energy_above_hull_meV_per_atom": 111, "magnetic_order": "ferromagnetic", "kind_of_order_is_decided_in_this_method": false}, "notes_on_the_results": {"notes": ["The remaining notes are on the crystal's structure and ground state.", "The crystal's relaxation began in space group C2/c with 20 atoms in the primitive cell, and didn't keep that symmetry.", "The magnetic order is undecided, since the lowest states are too close to rank with confidence.", "The gap depends on the order: in r²SCAN+U and on the same k-points, another state, with opposed spins and no net moment, has a gap that is 0.22 eV wider.", "The electrons with a U may settle in several states, and this is the lowest that a search found in this cell."]}, "run_times": {"this_property": ["Our DFT code, r²SCAN+U single point with density of states (40 atoms, 100 k-points, 432-point k-mesh for the density of states, spin-polarised): 9.7 min on 16 vCPUs (AMD EPYC)."]}}